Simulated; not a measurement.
{"formula": "HgRh2Se4", "space_group": "Fd-3m", "property": "point defect", "of": {"defect": "interstitial Rh"}, "method": {"name": "r²SCAN supercell at one k-point, searched from several starting structures in PBEsol, corrected for its size, and set against HSE06's band edges", "program": "VASP 6.6.1, with our DFT code for the band edges and the permittivity, and pydefect 0.10.1 for the correction"}, "notes": ["Charges from +4 to +1 were calculated, in a supercell of 56 atoms whose images lie 10.7 Å apart. There, at one mean-value k-point, away from Γ, VASP relaxed eleven defect structures with PBEsol, and then, with r²SCAN, the best at each charge that the defect held. A relaxation stops, often at its first step in the second functional, once it is predicted to gain under 4 meV more in the first or 8 meV in the second, and that gain is counted. One that runs out of steps may have up to 50 meV left. The size correction (after Kumagai and Oba) uses a static permittivity of 19.0, from our DFT code's perturbation theory with r²SCAN. That functional gives this crystal a direct gap of only 0.50 eV, so the permittivity is a rough one, from a coarse k-mesh that avoids the points of high symmetry."], "caution": "Some of these results are doubtful; see the notes after them.", "structure": {"origin_choice": 2, "cell": {"a": 10.717}, "sites": [["Hg", "8a", 0.125, 0.125, 0.125], ["Rh", "16d", 0.5, 0.5, 0.5], ["Se", "32e", 0.268, 0.268, 0.268]], "relaxed_in": "r²SCAN", "starting_structure": "a calculated one, made by putting other elements into a structure from the Materials Project or the Crystallography Open Database and relaxing it with the learned potential PET-OMat"}, "values": {"host_band_gap_eV": 0.95, "stable_charges": null, "transition_levels": [{"charges": "+1/0", "above_valence_band_eV": 0.94, "below_conduction_band_eV": 0.01, "kind": "shallow donor"}], "formation_energy_with_fermi_level_at_valence_band_top_eV": {"+4": 2.1, "+3": 1.7, "+1": 1.47, "0": 2.41}, "formation_energy_with_fermi_level_in_mid_gap_eV": 1.95, "growth_for_these_energies": {"favours_the_defect": "most", "chemical_potentials_from_elements_at_0_K_eV": {"Rh": -0.38}, "in_equilibrium_with": ["elemental Hg", "solid RhHg₄ from OQMD"]}, "opposite_growth": {"chemical_potentials_from_elements_at_0_K_eV": {"Rh": -0.59}, "in_equilibrium_with": ["elemental Hg", "solid HgRh₄Se₈ (structure by analogy)", "solid HgSe from the Materials Project"], "adds_to_formation_energy_eV": 0.22}}, "ground_state": {"method": "r²SCAN", "program": "our DFT code", "energy_above_hull_meV_per_atom": 2, "magnetic_order": "none"}, "notes_on_the_results": {"notes": ["Aligned by the mean electrostatic potential, HSE06's valence-band top lies 0.28 eV below r²SCAN's, and its conduction-band bottom 0.26 eV above r²SCAN's, whose gap is 0.40 eV with the supercell's settings. These values leave out spin–orbit coupling, which narrows the ground state's gap by 0.09 eV. Unless it is said below, a deep level stays put while those edges move, so its depth changes by that edge's shift.", "The level (+1/0) is shallow: no supercell had that charge, and a hydrogen-like model with a calculated band mass of 0.3 free-electron masses binds it by roughly 0.011 eV.", "At a charge of +1, it has 4 Se at 2.35 to 2.63 Å, 1 Hg at 2.65 Å and 2 Rh at 2.68 Å.", "These energies put the crystal 2 meV per atom above its competing phases of other formulas, which is within the functional's error, so it is taken as level with them, which narrows the chemical potentials' range or fixes them. From its element at 0 K, whatever else that would form, it costs 0.38 eV less.", "Where Rh has a partly filled d or f shell, its levels are less sure, since r²SCAN misplaces such a shell. This method can miss carriers that trap themselves on low-spin Co in its oxides, so it may miss one on Rh here, and a shallow level may in truth be deep. No run was made at a charge of 0, so a deeper state there isn't ruled out. No run was made at a negative charge, since the search stops where PBEsol shows no level of the defect's own for more electrons, so such a state isn't ruled out. Not every starting structure settled in the search for a distortion that traps an electron at a charge of +3, so a lower state at a charge of +2 may have been missed.", "A separate search, for the crystal's doping limits, found this defect lower, with a formation energy at the valence-band top of 1.19 eV at a charge of +2. So which charges are stable isn't settled, nor is any level or energy that this undercuts.", "These numbers aren't settled, and are only for information. The charges that came out stable are +1 and 0. With the Fermi level at the valence-band top, the formation energy came out at 1.48 eV at a charge of +2.", "At a charge of +4 and +3, where it isn't stable, the last carriers may be the band's own, which only so small a cell holds near the defect. The size correction reaches 1.9 eV, so the energy at a charge of +4 is less sure. Each charge's spin was chosen at a k-point that splits degenerate levels, and in PBEsol unless another came close there, so a higher one may be the true one. Only its likeliest places were calculated, so a lower one may have been missed. Only the nearest neighbours are listed, so longer bonds may be left out.", "The remaining notes are on the crystal's structure and ground state.", "In r²SCAN, a gap as narrow as this crystal's is often half the real one, or less."], "on_the_method": {"known_error": "This sort of defect wasn't checked systematically, but donors' levels deeper than 0.1 eV were 0.4 eV from measured ones on average, and anion vacancies' 0.6 eV; formation energies were 0.5 eV off for Schottky and Frenkel pairs, nearly all in halides, and a like calculation of neutral oxygen vacancies was 0.8 eV off."}}, "run_times": {"this_property": ["Our DFT code, r²SCAN single point (14 atoms, 3×3×3 k-mesh): 9 s on 4 vCPUs (Intel Xeon).", "Our DFT code, HSE06 single point with band energies (14 atoms, 4×4×4 k-mesh, bands at 2 k-points): 2.0 min on 16 vCPUs (Intel Xeon).", "Our DFT code, HSE06 single point (14 atoms, 4×4×4 k-mesh): 22 s on 16 vCPUs (AMD EPYC).", "Our DFT code, r²SCAN single point with band energies (14 atoms, 4×4×4 k-mesh, bands at 4 k-points): 17 s on 4 vCPUs (Intel Xeon).", "Our DFT code, r²SCAN DFPT permittivity and Born charges with their ground state (14 atoms, 3×3×3 k-mesh): 8.6 min on 4 vCPUs (Intel Xeon).", "Our DFT code, r²SCAN DFPT Γ-point phonons with their ground state (14 atoms, 3×3×3 k-mesh): 14 min on 16 vCPUs (Intel Xeon).", "pydefect, finite-size charge corrections, 16 runs: 2 to 3 s each on 4 vCPUs (Intel Xeon), summing to 34 s.", "Its runs, timed or not, include those on the perfect crystal, and any on an element, but not those behind its hull of competing phases."]}}